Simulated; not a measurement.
{"formula": "Pd4Au3Al2", "space_group": "C2/m", "property": "relaxed structure and formation energy", "method": {"name": "r²SCAN", "program": "dft", "known_error": "On alloys and other crystals with few anions or none in our tests, it missed measured formation enthalpies by 0.05 eV per atom and volumes by 1.5% on average. Its competing phases and elements may have used any of our builds. Put on one zero, their energies agreed within 0.13 meV per atom in nine of ten, but about one magnetic run in fifty ended in another state."}, "notes": ["A learned potential took the relaxation's first steps, and DFT finished it. No distortion of lower symmetry was looked for, except any that an order of spins or orbitals brings, so the crystal may be unstable against one.", "The values with spin–orbit coupling rest on a further run, with no atom moved. All the others leave it out.", "The hull is built from a list of measured and predicted phases of these elements, in the same method. Most of those were relaxed by a learned potential and then loosely by DFT, which in a few left the potential's cell as it was.", "In our tests the cohesive energies of 22 transition metals missed by 0.4 eV per atom on average, and a compound carries its elements' errors in proportion.", "The states at the Fermi level are averaged over about 0.1 eV.", "A label such as Pd1 counts that element's sites, in the structure's order.", "The formation energy is relative to fcc Pd (ferromagnetic in r²SCAN, unlike the real metal; the moments lower that metal by about 10 meV per Pd atom), fcc Au and fcc Al.", "Our list of phases has no other structure of this formula, so none was compared."], "values": {"formation_energy_eV_per_atom": -0.479, "energy_above_hull_meV_per_atom": 86, "cohesive_energy_eV_per_atom": 4.24, "band_gap_eV": 0.0, "states_at_fermi_level_per_eV_per_atom": 0.31, "unenhanced_sommerfeld_coefficient_mJ_per_K2_per_mol_of_atoms": 0.74, "density_g_per_cm3": 12.66, "volume_Å3_per_atom": 15.6, "magnetic_order": "none", "formation_energy_with_spin_orbit_eV_per_atom": -0.484, "band_gap_with_spin_orbit_eV": 0.0, "states_at_fermi_level_with_spin_orbit_per_eV_per_atom": 0.32, "dimensions_of_bonding": 3, "is_polar": false, "nearest_neighbours_Å": {"Pd–Al": 2.55, "Pd–Au": 2.71, "Au–Au": 2.74}, "neighbours": {"Pd1": "3 Al (2 at 2.59 and 1 at 2.92 Å), 6 Au at 2.71 to 2.91 Å and 3 Pd (2 at 2.88 and 1 at 3.25 Å)", "Pd2": "4 Al (2 at 2.55, 1 at 2.93 and 1 at 3.01 Å), 4 Au (1 at 2.75 and 3 at 2.79 Å) and 4 Pd (2 at 2.87 and 2 at 2.88 Å)", "Au1": "8 Pd (2 at 2.71, 2 at 2.75 and 4 at 2.79 Å) and 4 Al at 2.88 Å [cuboctahedron]", "Au2": "3 Au (1 at 2.74 and 2 at 2.78 Å), 6 Pd at 2.79 to 2.91 Å and 3 Al (2 at 2.88 and 1 at 2.95 Å) [cuboctahedron]", "Al": "7 Pd (4 at 2.55 to 2.59 and 3 at 2.92 to 3.01 Å) and 5 Au (4 at 2.88 and 1 at 2.95 Å) [cuboctahedron]"}, "shortest_distances_of_other_pairs_Å": {"Al–Al": 3.82}, "lowest_mixture_of_other_formulas": [{"formula": "Pd2Au2Al", "space_group": "I4/mmm", "share_of_atoms": 0.556, "formation_energy_eV_per_atom": -0.509, "structure_is_from": "Alexandria"}, {"formula": "Pd2AuAl", "space_group": "P4/mmm", "share_of_atoms": 0.444, "formation_energy_eV_per_atom": -0.635, "structure_is_from": "Alexandria"}], "energy_above_that_mixture_meV_per_atom": 86}, "structure": {"cell": {"a": 8.687, "b": 3.819, "c": 8.659, "beta": 102.21}, "sites": [["Pd", "4i", 0.0162, 0, 0.3162], ["Pd", "4i", 0.3202, 0, 0.1175], ["Au", "2a", 0, 0, 0], ["Au", "4i", 0.3404, 0, 0.4433], ["Al", "4i", 0.3264, 0, 0.7808]], "relaxed_in": "r²SCAN", "before_relaxation": {"source": "a calculated one from the Alexandria database", "space_group": "C2/m", "cell": {"a": 8.811, "b": 3.845, "c": 8.721, "beta": 102.2}, "sites": [["Pd", "4i", 0.0163, 0, 0.3166], ["Pd", "4i", 0.3198, 0, 0.1175], ["Au", "2a", 0, 0, 0], ["Au", "4i", 0.3405, 0, 0.4437], ["Al", "4i", 0.327, 0, 0.7811]]}}, "notes_on_the_results": {"notes": ["No lower state came from starting with parallel spins."]}, "run_times": {"relaxation_and_ground_state": ["The learned potential PET-MAD, first guess at the structure, which DFT may not use (9 atoms): 12 s on 4 vCPUs (AMD EPYC).", "r²SCAN single point, 2 runs (9 atoms): 10 s (72 k-points, spin-polarised) and 14 s (240 k-points, light settings) on 4 vCPUs.", "r²SCAN single point, 3 runs (9 atoms): from 7 s (675 k-points) to 8 s (240 k-points, spin-polarised, light settings) on 16 vCPUs (AMD EPYC), summing to 23 s.", "r²SCAN relaxation, 2 runs (9 atoms, 6 steps): 14 s (300 k-points) and 22 s (675 k-points) on 16 vCPUs.", "r²SCAN single point with band energies (9 atoms, 300 k-points, bands at 390 k-points): 16 s on 16 vCPUs (AMD EPYC).", "r²SCAN single point with density of states (9 atoms, 144 k-points, 1,152-point k-mesh for the density of states): 9 s on 16 vCPUs (AMD EPYC).", "r²SCAN+SOC single point with density of states (9 atoms, 144 k-points, 1,152-point k-mesh for the density of states): 27 s on 16 vCPUs (AMD EPYC).", "Together these used 32 vCPU-minutes."]}}